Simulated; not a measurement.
{"material": "amorphous Ge₂₉Si₁₆Sb₈S₂₈.₇Te₁₈.₃", "family": "chalcogenide glasses", "design": {"Ge": 29, "As": 0, "Sb": 8, "Si": 16, "Ga": 0, "chalcogens": {"S": 61, "Te": 39}}, "nominal_atomic_percent": {"Ge": 29, "Si": 16, "Sb": 8, "S": 28.67, "Te": 18.33}, "method": "A learned potential (a NEP fitted to r²SCAN-D3) cooled 16 melts of about 400 atoms from 1400 K at 0.5 K/ps in LAMMPS. The melts were cooled under 0.1 GPa, which was then released. The densities and neighbours are the potential's, at 300 K, over the 16 that stayed amorphous. The mean coordination counts an atom's neighbours, which lie within 1.18 times the sum of the covalent radii. The neighbours are counted in the same way. The rest are means over small cells, which the potential quenched faster. r²SCAN-D3 in the DFT code relaxed the atoms without spin, in a cell whose volume the potential had set, and HSE06 was run on the result. A gap lies between a cell's highest filled and lowest empty levels at Γ. The gap without tail states leaves about four orbitals per hundred atoms out of each band. The formation energy is from the elements' crystals, with no correction. The quench is many orders of magnitude faster than any real melt's, and the glass has no hydrogen or pores, so a deposited film may be denser or lighter. This composition may crystallise or unmix when it is really melted. In tests r²SCAN-D3 lowered the potential's resting cells by 20 to 75 meV/atom, so the potential's structures are approximate.", "check_against_measurements": {"summary": "This method's density was compared with 44 bulk chalcogenide glasses. It was 5% low on average and 12% low at worst, and a change between any two was off by 4.4% (root mean square). Between like glasses of one series it did no better than keeping the volume of an atom constant. The error follows the composition, for a reason that is unchecked. Ge–As–Se glasses with at most 25% Ge and at least 60% Se were 6 to 10% too light and GeS₂ 12%, while selenides with 33 to 40% Ge were within 2%, glasses with Ga within about 3%, and tellurides 0 to 5% too light. The number density is the same quantity over the known mean mass, so it has the same errors. No deposited film was compared, and nor was any gap, formation energy or coordination number.", "properties": {"density": {"bar": "met", "least_change_taken_as_resolved": "13%"}, "number density": {"bar": "met", "least_change_taken_as_resolved": "13%"}}}, "density_g_per_cm3": {"mean": 3.759, "standard_error": 0.013}, "atoms_per_nm3": {"mean": 33.355, "standard_error": 0.12}, "mean_coordination": {"mean": 3.028, "standard_error": 0.005}, "formation_energy_ev_per_atom": {"mean": -0.146, "standard_error": 0.008}, "r2scan_gap_ev": {"mean": 0.623, "standard_error": 0.063}, "r2scan_gap_without_tail_states_ev": {"mean": 1.408, "standard_error": 0.032}, "hse06_gap_ev": {"mean": 0.901, "standard_error": 0.072}, "hse06_gap_without_tail_states_ev": {"mean": 1.768, "standard_error": 0.036}, "each_glass_density_g_per_cm3": [3.75, 3.68, 3.722, 3.749, 3.745, 3.809, 3.795, 3.807, 3.696, 3.732, 3.749, 3.678, 3.845, 3.771, 3.856, 3.767], "neighbours": {"Ge": {"Ge": {"number": 1.832, "distance_angstrom": 2.5}, "Sb": {"number": 0.483, "distance_angstrom": 2.726}, "Si": {"number": 0.18, "distance_angstrom": 2.418}, "S": {"number": 0.31, "distance_angstrom": 2.343}, "Te": {"number": 1.018, "distance_angstrom": 2.7}}, "Sb": {"Ge": {"number": 1.752, "distance_angstrom": 2.726}, "Sb": {"number": 0.633, "distance_angstrom": 2.959}, "Si": {"number": 0.115, "distance_angstrom": 2.632}, "S": {"number": 0.07, "distance_angstrom": 2.548}, "Te": {"number": 0.723, "distance_angstrom": 2.921}}, "Si": {"Ge": {"number": 0.327, "distance_angstrom": 2.418}, "Sb": {"number": 0.058, "distance_angstrom": 2.632}, "Si": {"number": 0.16, "distance_angstrom": 2.411}, "S": {"number": 3.033, "distance_angstrom": 2.14}, "Te": {"number": 0.455, "distance_angstrom": 2.535}}, "S": {"Ge": {"number": 0.314, "distance_angstrom": 2.343}, "Sb": {"number": 0.02, "distance_angstrom": 2.548}, "Si": {"number": 1.693, "distance_angstrom": 2.14}}, "Te": {"Ge": {"number": 1.611, "distance_angstrom": 2.7}, "Sb": {"number": 0.315, "distance_angstrom": 2.921}, "Si": {"number": 0.397, "distance_angstrom": 2.535}, "Te": {"number": 0.015, "distance_angstrom": 2.865}}}, "small_cells": {"asked": 6, "relaxed": 6, "with_hse06": 6, "whose_relaxation_ended_early": 0, "with_crystalline_order": 0}, "run_times": ["a learned potential's quench at 0.5 K/ps in LAMMPS, 4 melts to a run, 4 runs (399 to 401 atoms): 6,040 to 7,192 s each on 4 vCPUs (AMD EPYC, Intel Xeon).", "a learned potential's quench of 6 small cells in LAMMPS (80 atoms): 229 s on 4 vCPUs (AMD EPYC).", "r²SCAN-D3 relaxation, 6 runs (77 to 82 atoms): 119 to 263 s each on 16 vCPUs (AMD EPYC, Intel Xeon).", "r²SCAN-D3 single point, 6 runs (77 to 82 atoms): 8 to 16 s each on 16 vCPUs (AMD EPYC).", "HSE06 single point, 6 runs (77 to 82 atoms): 24 to 45 s each on 16 vCPUs (AMD EPYC, Intel Xeon)."]}